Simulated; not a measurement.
{"conductor": "Nb (bcc)", "boundary": "Σ11 (332)[1-10] symmetric tilt boundary", "disorientation_deg": 50.5, "series": ["The resistance of grain boundaries in Nb (bcc): symmetric tilt about [1-10]", "The resistance of grain boundaries in Nb (bcc): the misorientation of the (113) twin, on other planes through [1-10]", "The resistance of the Σ11 (332)[1-10] symmetric tilt boundary in cubic conductors"], "method": "Landauer transmission at zero bias between two semi-infinite perfect crystals, from plane-wave PAW DFT in our DFT code, in r²SCAN, PBEsol and LAK (the meta-GGA of Lebeda, Aschebrock and Kümmel), all on one structure. The junction's potential comes from a slab of 70 atoms, with about 15 Å or more of each crystal, k-points that span 38 Å or more, a Gaussian smearing of 0.1 eV and no search for lower electronic states. Each crystal's potential comes from a bulk run of its own. The plane waves fade out smoothly around 330 eV in r²SCAN, 300 eV in PBEsol and 570 eV in LAK. The conductance per area, G, is averaged over the electrons' energies at 300 K, with the atoms at rest, and is summed over 319 inequivalent k-points in r²SCAN, which the program refined. With G₁ and G₂ the perfect crystals' ballistic conductances, the specific resistance is 1/G − (1/G₁ + 1/G₂)/2, a formula that takes the arriving electrons' directions to be randomised. 1 fΩ m² is 10⁻¹⁵ Ω m². In r²SCAN, PBEsol and LAK we left out the program's second self-consistent run, at 300 K and on refined k-points.", "structure_found_by": "The clean boundary is flat, ordered and at 0 K. 11,958 trials on interatomic potentials, ranked by the learned potential PET-MAD, proposed its forms. r²SCAN relaxed the best in a periodic bicrystal, whose boundaries are about 13 Å apart, and this is the lowest that ended soundly, or the simplest that ties with it. It was then set between two perfect crystals at r²SCAN's lattice, which were held at the offset of that bicrystal's grains, and r²SCAN relaxed the 20 Å between them again, in a slab with about 7 Å or more of each.", "tests": "On 15 ordered grain boundaries in 11 conductors, 25 Å of each crystal in the slab changed the resistance by at most 0.5%. Relaxing a region about 10 Å thicker around each of those boundaries changed its resistance by at most 2%. As a second code, SIESTA with TBtrans repeated 200 of our smaller ordered boundaries in PBEsol, on the same structures and by the same formula. Of those, 95 had a guest, and 183 were drawn at random. It gave no result on 2 more. Our DFT code's whole resistance differed from SIESTA's by a median 1.3%, and by at most 20%.", "lab_check": "This method missed its lab check. As a share of what measured polycrystals show for each boundary crossed, which is itself uncertain by up to twofold, the median resistance of clean coincidence boundaries was about 90% in Al, 20% in Cu and 20% in Ni. Against less certain measurements it was about 50% in Au and 80% in Mo. Aluminium's coherent twin resisted 9 times as much as in its one measurement, in each of two programs. Earlier studies by this method missed too, as real boundaries in bulk metals resisted more than the calculated ones.", "doubts": ["Some of these results are doubtful; see the notes after them."], "results": {"r²SCAN": {"specific_resistance_fOhm_m2": 0.506, "conductance_per_fOhm_m2": 0.9615, "perfect_crystal's_ballistic_conductance_per_fOhm_m2": 1.87, "percent_of_channels_reflected": 48.7, "program's_estimate_of_the_k_sum's_error_in_the_conductance_percent": 0.7}, "PBEsol": {"specific_resistance_fOhm_m2": 0.486, "conductance_per_fOhm_m2": 0.9847, "perfect_crystal's_ballistic_conductance_per_fOhm_m2": 1.89, "percent_of_channels_reflected": 47.9, "program's_estimate_of_the_k_sum's_error_in_the_conductance_percent": 0.8}, "LAK": {"specific_resistance_fOhm_m2": 0.527, "conductance_per_fOhm_m2": 0.9354, "perfect_crystal's_ballistic_conductance_per_fOhm_m2": 1.85, "percent_of_channels_reflected": 49.3, "program's_estimate_of_the_k_sum's_error_in_the_conductance_percent": 0.7}}, "range_across_methods_as_percent_of_their_mean": 8.1, "resistivity_that_one_such_boundary_across_a_line_every_10_nm_would_add_uOhm_cm": {"r²SCAN": 5.06, "PBEsol": 4.86, "LAK": 5.27}, "copper_calculated_likewise": {"boundary": "Σ5 (210)[001] symmetric tilt boundary", "specific_resistance_fOhm_m2": {"r²SCAN": 0.142, "PBEsol": 0.14, "LAK": 0.146}, "this_boundary's_over_that": {"r²SCAN": 3.6, "PBEsol": 3.5, "LAK": 3.6}}, "the_boundary": {"about": "In r²SCAN, for the clean boundary in the periodic bicrystal. A bond joins atoms within 3.99 Å. An atom is disturbed if its neighbours lie, as a root mean square, over a tenth of the shortest bond from their places in either grain.", "lattice_constants_A": [3.303, 3.303, 3.303], "energy_J_m2": 1.083, "excess_volume_A3_per_A2": 0.05, "repeat's_area_A2": 25.6, "the_boundary's_plane_is": "a glide plane", "disturbed_atoms_per_nm2": 23.4, "net_bonds_missing_per_nm2": 0.0, "shortest_distances_A": {"bicrystal": {"Nb–Nb": 2.57}, "bulk": {"Nb–Nb": 2.86}}}, "its_electrons": {"method": "r²SCAN", "percent_reflected_at_0.15_eV_below_the_Fermi_level_at_it_and_0.15_eV_above": [51, 49, 47], "least_and_most_Bader_charge_e": {"between_the_crystals": {"Nb": [-0.17, 0.12]}, "in_the_lower_crystal": {"Nb": 0.0}}}, "structure": {"repeat_in_the_plane_A": [[4.6718, 0.0, 0.0], [0.0, 5.4781, 0.0]], "lower_crystal": {"fills_the_heights_below_A": 3.545, "vectors_A": [[-4.6718, 0.0, 0.0], [0.0, -5.4781, 0.0], [2.3359, -1.494, 0.7043]], "atoms_A": [["Nb", 2.336, 4.109, 6.714]]}, "atoms_between_A": [["Nb", 2.336, 4.621, 3.895], ["Nb", 0.0, 3.124, 4.59], ["Nb", 2.336, 1.638, 5.311], ["Nb", 0.0, 0.138, 6.011], ["Nb", 2.336, 4.131, 6.714], ["Nb", 0.0, 2.645, 7.418], ["Nb", 2.336, 1.148, 8.113], ["Nb", 0.0, 5.145, 8.821], ["Nb", 2.336, 3.653, 9.535], ["Nb", 0.0, 2.174, 10.183], ["Nb", 2.336, 0.683, 11.0], ["Nb", 0.0, 4.679, 11.531], ["Nb", 2.336, 3.243, 12.623], ["Nb", 0.0, 1.738, 12.764], ["Nb", 0.0, 4.477, 14.094], ["Nb", 2.336, 0.504, 14.235], ["Nb", 0.0, 1.94, 15.327], ["Nb", 2.336, 3.422, 15.858], ["Nb", 0.0, 4.913, 16.675], ["Nb", 2.336, 0.914, 17.323], ["Nb", 0.0, 2.405, 18.037], ["Nb", 2.336, 3.887, 18.744], ["Nb", 0.0, 5.384, 19.44], ["Nb", 2.336, 1.392, 20.144], ["Nb", 0.0, 2.877, 20.847], ["Nb", 2.336, 4.377, 21.547], ["Nb", 0.0, 0.385, 22.268], ["Nb", 2.336, 1.882, 22.963]], "upper_crystal": {"fills_the_heights_above_A": 23.313, "vectors_A": [[4.6718, 0.0, 0.0], [0.0, 5.4781, 0.0], [-2.3359, 1.494, 0.7043]], "atoms_A": [["Nb", 2.336, 1.37, 20.143]]}}, "notes_on_the_results": {"doubts": ["In the transmission's longer slab r²SCAN leaves a force of 0.11 eV/Å on a relaxed atom."]}, "run_times": ["r²SCAN relaxation between two leads, in our DFT code (48 atoms): 112 s on 16 vCPUs (Intel Xeon 6975P-C).", "r²SCAN transmission in our DFT code (70 atoms): 486 s on 16 vCPUs (Intel Xeon 6975P-C).", "PBEsol transmission in our DFT code (70 atoms): 489 s on 16 vCPUs (Intel Xeon Platinum 8488C).", "LAK transmission in our DFT code (70 atoms): 753 s on 16 vCPUs (Intel Xeon 6975P-C)."]}